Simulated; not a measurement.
{"formula": "NiCu3", "space_group": "Fm-3m", "property": "orbital make-up of the electronic states", "method": {"name": "r²SCAN, with Löwdin's projections of the states", "program": "our DFT code", "known_error": "In our tests on 61 crystals, our DFT code and VASP agreed within 0.05 eV on a centre and 1 point on a share nine times in ten, but another choice of orbitals often changes a share by 10 to 60% of itself, and typically moves a centre by 0.1 eV, or by 0.3 for an early metal's d and 0.7 for a metal's p."}, "notes": ["Our DFT code projects the states on free atoms' orbitals, made orthogonal by Löwdin's method, and our own script averages over energy, so counts and shares are approximate.", "A shell's centre is the mean energy of the middle 80% of its filled states, over all its element's atoms, and its marks are the means around their 10% and 90% points. Its count includes its share of the bonds, so a formally empty shell has one too.", "Energies are from the Fermi level, and states are counted down to −12 eV. A shell may have gaps between its marks, so its centre is a mean and needn't be a level. Weight in a distant band can pull a mark far out, and the centre too.", "Densities of states are of both spins, and are converged to about 5%, except beside narrow peaks and in dips. Those at the Fermi level are averaged over about 0.1 eV, so beside a steep edge they take in its tail.", "The rest of the states lies in shells that aren't named, such as most elements' outer s, or in no orbital, as between the atoms. Most metals' empty p shells aren't projected on, so their neighbours' counts and shares take in part of that weight."], "structure": {"cell": {"a": 5.631}, "sites": [["Ni", "4a", 0, 0, 0], ["Cu", "4b", 0.5, 0.5, 0.5], ["Cu", "8c", 0.25, 0.25, 0.25]], "relaxed_in": "r²SCAN", "starting_structure": "a calculated one from the Open Quantum Materials Database"}, "values": {"filled_shells": {"Ni 3d": {"electrons_per_atom": 9.0, "centre_eV": -1.43, "lower_mark_eV": -3.7, "upper_mark_eV": -0.6}, "Cu 3d": {"electrons_per_atom": 9.8, "centre_eV": -2.97, "lower_mark_eV": -4.5, "upper_mark_eV": -1.5}}, "states_at_the_fermi_level_per_eV_per_atom": 0.42, "mean_states_per_eV_per_atom_in_ranges_from_the_fermi_level": {"−1.5 to 0 eV": 1.54, "−0.3 to 0 eV": 0.37, "0 to 0.3 eV": 0.4, "0 to 1.5 eV": 0.33}, "shares_at_the_fermi_level_percent": {"Ni 3d": 45, "Cu 3d": 20, "the rest": 35}, "states_at_the_fermi_level_per_eV_per_atom_of_its_element": {"Ni 3d": 0.74, "Cu 3d": 0.11}}, "ground_state": {"method": "r²SCAN", "program": "our DFT code", "energy_above_hull_meV_per_atom": 60, "magnetic_order": "none"}, "notes_on_the_results": {"notes": ["Within 1.5 eV of the Fermi level the density of states, per eV and atom and averaged over about 0.1 eV, is highest (4.35) at −0.75 eV. It stays above half of that from −0.88 to −0.63 eV. Within 1.5 eV of the Fermi level it is lowest (0.27) at the upper end of that range.", "The remaining notes are on the crystal's structure and ground state.", "Another structure of this formula, one built by analogy with a form of PdCu₃, in space group P4/mmm, lies 35 meV per atom below the crystal."]}, "run_times": {"this_property": ["Our DFT code, r²SCAN single point with density of states (4 atoms, 11×11×11 k-mesh, 20×20×20 k-mesh for the density of states): 13 s on 4 vCPUs (AMD EPYC)."]}}